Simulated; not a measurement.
{"formula": "Zr13In3", "space_group": "Amm2", "property": "electric field gradients and quadrupole couplings", "method": {"name": "r²SCAN", "program": "dft", "known_error": "In our tests on 74 crystals, 83 quadrupole couplings of various elements lay typically 10% from the measured ones, and within 25% four times in five, though small ones can be far off."}, "notes": ["The gradients are for atoms at rest. Vzz is the tensor's principal value of largest size. A coupling is the size of eQVzz/h, for the isotope's tabulated quadrupole moment Q (Stone, IAEA, INDC(NDS)-0833, 2021). A site's number counts its element's sites in the structure's order.", "Spin–orbit coupling is left out, which can move the gradients at and beside In. In our tests it moved some heavy elements' by next to nothing, and Bi's in Bi₂Se₃ by over half."], "caution": "Some of these results are doubtful; see the notes after them.", "values": {"sites": {"Zr1": {"Vzz_1e21_V_per_m2": 1.95, "asymmetry": 0.51, "isotope": "91Zr", "quadrupole_coupling_size_MHz": 8.3, "highest_NQR_line_MHz": 2.38}, "Zr2": {"Vzz_1e21_V_per_m2": 1.67, "asymmetry": 0.61, "isotope": "91Zr", "quadrupole_coupling_size_MHz": 7.12, "highest_NQR_line_MHz": 2.01}, "Zr3": {"Vzz_1e21_V_per_m2": -2.91, "asymmetry": 0.6, "isotope": "91Zr", "quadrupole_coupling_size_MHz": 12.4, "highest_NQR_line_MHz": 3.5}, "Zr4": {"Vzz_1e21_V_per_m2": 2.61, "asymmetry": 0.16, "isotope": "91Zr", "quadrupole_coupling_size_MHz": 11.1, "highest_NQR_line_MHz": 3.31}, "Zr5": {"Vzz_1e21_V_per_m2": 1.7, "asymmetry": 0.57, "isotope": "91Zr", "quadrupole_coupling_size_MHz": 7.23, "highest_NQR_line_MHz": 2.05}, "Zr6": {"Vzz_1e21_V_per_m2": 2.39, "asymmetry": 0.85, "isotope": "91Zr", "quadrupole_coupling_size_MHz": 10.2, "highest_NQR_line_MHz": 2.76}, "Zr7": {"Vzz_1e21_V_per_m2": 4.16, "asymmetry": 0.58, "isotope": "91Zr", "quadrupole_coupling_size_MHz": 17.7, "highest_NQR_line_MHz": 5.02}, "In1": {"Vzz_1e21_V_per_m2": -10.3, "asymmetry": 0.06, "Vzz_axis": "along b", "isotope": "115In", "quadrupole_coupling_size_MHz": 192, "highest_NQR_line_MHz": 31.9}, "In2": {"Vzz_1e21_V_per_m2": 7.08, "asymmetry": 0.33, "Vzz_axis": "along its bonds to In and Zr", "isotope": "115In", "quadrupole_coupling_size_MHz": 132, "highest_NQR_line_MHz": 21.8}}}, "structure": {"cell": {"a": 8.634, "b": 9.174, "c": 9.224}, "sites": [["Zr", "2a", 0, 0, 0.0017], ["Zr", "2a", 0, 0, 0.497], ["Zr", "2b", 0.5, 0, 0.5], ["Zr", "4c", 0.243, 0, 0.2469], ["Zr", "4d", 0, 0.2455, 0.7507], ["Zr", "4e", 0.5, 0.244, 0.2465], ["Zr", "8f", 0.2548, 0.2512, 0.0006], ["In", "2b", 0.5, 0, 0.0012], ["In", "4c", 0.2505, 0, 0.7481]], "relaxed_in": "r²SCAN", "starting_structure": "a calculated one from the Alexandria database"}, "ground_state": {"method": "r²SCAN", "program": "dft", "energy_above_hull_meV_per_atom": 86, "magnetic_order": "none"}, "notes_on_the_results": {"notes": ["By Löwdin's projections, In1's p orbital along the axis of Vzz holds 0.94 electrons, and the two across it 0.80 each on average; In2's p orbital along the axis of Vzz holds 0.80 electrons, and the two across it 0.92 each on average. These counts move charge from anions to cations, so they compare only between sites with like neighbours, and to about 0.03 electron. In our tests an imbalance of under 0.2 electron followed the gradient poorly.", "At Zr1, Zr2, Zr3, Zr4, Zr5, Zr6 and Zr7, a coarser mesh of k-points may change the gradient by up to a quarter, or by 0.04 × 10²¹ V/m² where it is small.", "Where the asymmetry is near 1, Vzz's sign and axis say little."]}, "run_times": {"this_property": ["r²SCAN single point with electric field gradients, 2 runs (16 atoms): 19 s (500 k-points) and 30 s (256 k-points) on 16 vCPUs.", "r²SCAN single point (16 atoms, 256 k-points): 49 s on 16 vCPUs (Intel Xeon).", "Together these used 26 vCPU-minutes."]}}